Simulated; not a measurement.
{"formula": "Ac3Al2CrO9", "space_group": "P-3m1", "property": "relaxed structure and formation energy", "method": {"name": "r²SCAN+U (U = 1 eV on Cr)", "program": "dft", "known_error": "On oxides and halides with a U in our tests, it missed measured formation enthalpies by 0.03 eV per atom and volumes by 1% on average."}, "notes": ["A learned potential took the relaxation's first steps, and DFT finished it. No distortion of lower symmetry was looked for, except any that an order of spins or orbitals brings, so the crystal may be unstable against one.", "The values with spin–orbit coupling rest on a further run, with no atom moved and the spins started along c. All the others leave it out.", "The hull is built from a list of measured and predicted phases of these elements, in the same method. Most of those were relaxed by a learned potential and then loosely by DFT, which in a few left the potential's cell as it was.", "The energies of the metals with a U, and of O₂, F₂ and Cl₂, each have a shift that is fitted to measured formation enthalpies.", "A label such as Ac1 counts that element's sites, in the structure's order.", "The formation energy is relative to fcc Al, Cr's fitted energy, fcc Ac and O₂'s fitted energy.", "Our list of phases has no other structure of this formula, so none was compared.", "Actinium has no stable isotope, so this crystal is radioactive.", "Its gap is called direct or indirect in the zone of the magnetic cell, which is twice as large as the crystal's primitive cell and folds its bands.", "In our tests on oxides, the gap in r²SCAN with a U missed measured ones by 0.5 eV on average, and was about as often too wide as too narrow.", "r²SCAN+U can choose the wrong magnetic order, or give one to a crystal that really has none."], "structure": {"cell": {"a": 5.498, "c": 6.737}, "sites": [["Al", "2d", "1/3", "2/3", 0.3375], ["Cr", "1a", 0, 0, 0], ["Ac", "1b", 0, 0, 0.5], ["Ac", "2d", "1/3", "2/3", 0.8344], ["O", "3f", 0.5, 0, 0.5], ["O", "6i", 0.17, 0.83, 0.1712]], "relaxed_in": "r²SCAN+U (U = 1 eV on Cr)", "before_relaxation": {"source": "a calculated one from the Alexandria database", "space_group": "P-3m1", "cell": {"a": 5.538, "c": 6.789}, "sites": [["Al", "2d", "1/3", "2/3", 0.3377], ["Cr", "1a", 0, 0, 0], ["Ac", "1b", 0, 0, 0.5], ["Ac", "2d", "1/3", "2/3", 0.8338], ["O", "3f", 0.5, 0, 0.5], ["O", "6i", 0.1704, 0.8296, 0.1719]]}}, "values": {"formation_energy_eV_per_atom": -3.523, "energy_above_hull_meV_per_atom": 0, "band_gap_eV": 3.54, "gap_is_direct": true, "least_direct_gap_eV": 3.54, "density_g_per_cm3": 8.77, "volume_Å3_per_atom": 11.76, "magnetic_order": "antiferromagnetic", "kind_of_order_is_decided_in_this_method": true, "net_moment_μB_per_formula_unit": 0.0, "formation_energy_with_spin_orbit_eV_per_atom": -3.518, "band_gap_with_spin_orbit_eV": 3.54, "dimensions_of_bonding": 3, "is_polar": false, "nearest_neighbours_Å": {"Al–O": 1.92, "Cr–O": 1.99, "Ac–O": 2.74}, "neighbours": {"Al": "6 O (3 at 1.92 and 3 at 1.93 Å) [AlO₆ octahedron]", "Cr": "6 O at 1.99 Å [CrO₆ octahedron]", "Ac1": "12 O (6 at 2.74 and 6 at 2.75 Å) [AcO₁₂ cuboctahedron]", "Ac2": "12 O (9 at 2.75 and 3 at 2.76 Å) [AcO₁₂ cuboctahedron]", "O1": "2 Al at 1.93 Å (180° apart) and 4 Ac (2 at 2.75 and 2 at 2.76 Å)", "O2": "1 Al at 1.92 Å, 1 Cr at 1.99 Å (Al–O–Cr 180°) and 4 Ac (1 at 2.74 and 3 at 2.75 Å)"}, "shortest_distances_of_other_pairs_Å": {"Al–Ac": 3.35, "Cr–Ac": 3.36, "Al–Al": 3.86, "Ac–Ac": 3.88, "Al–Cr": 3.9}, "lowest_mixture_of_other_formulas": [{"formula": "AcAlO3", "space_group": "Pm-3m", "share_of_atoms": 0.667, "formation_energy_eV_per_atom": -3.686, "structure_is_from": "the Materials Project"}, {"formula": "AcCrO3", "space_group": "Pm-3m", "share_of_atoms": 0.333, "formation_energy_eV_per_atom": -3.195, "structure_is_from": "the Materials Project"}], "energy_above_that_mixture_meV_per_atom": -1}, "notes_on_the_results": {"notes": ["Through its 6 O, Al shares faces with 8 Ac, and corners with 3 Al (Al–O–Al 180°) and 3 Cr. Through its 6 O, Cr shares faces with 8 Ac, and corners with 6 Al. Through its 12 O, Ac1 shares faces with 6 Al, 2 Cr and 6 Ac, and corners with 12 Ac. Through its 12 O, Ac2 shares faces with 5 Al, 3 Cr and 6 Ac, and corners with 12 Ac.", "Occupations of the d shells' natural orbitals, out of 1 for each spin, with U = 1 eV on Cr: Cr, majority 0.98 × 3, 0.30 × 2 and minority 0.24 × 2, 0.10 × 3."]}, "run_times": {"relaxation_and_ground_state": ["The learned potential PET-OMat, first guess at the structure, which DFT may not use (15 atoms): 9 s on 4 vCPUs (AMD EPYC).", "r²SCAN+U single point, 4 runs: from 13 s (15 atoms, 72 k-points, light settings) to 29 s (30 atoms, 36 k-points, spin-polarised, light settings) on 4 vCPUs (Intel Xeon), summing to 84 s.", "r²SCAN+U single point, 4 runs (spin-polarised): from 8 s (30 atoms, 36 k-points, light settings) to 2.0 min (30 atoms, 144 k-points) on 16 vCPUs, summing to 3.0 min.", "r²SCAN+U relaxation (15 atoms, 72 k-points, spin-polarised, 6 steps): 24 s on 16 vCPUs (AMD EPYC).", "r²SCAN+U single point with band energies, 3 runs (30 atoms, spin-polarised): from 48 s (144 k-points, bands at 21 k-points) to 2.8 min (144 k-points, bands at 74 k-points) on 16 vCPUs, summing to 4.5 min.", "r²SCAN+U+SOC single point with band energies (30 atoms, 18 k-points, bands at 13 k-points): 4.6 min on 16 vCPUs (Intel Xeon).", "Together these used 3.4 vCPU-hours."]}}